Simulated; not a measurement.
{"formula": "FeTe2", "space_group": "Pnnm", "property": "the paramagnet's gap, local moments and mass enhancement, from its d electrons' repulsion", "method": {"name": "DFT+DMFT, starting from the crystal as relaxed in r²SCAN", "program": "w2dynamics 1.1.5; Quantum ESPRESSO 7.5; TRIQS 4.0.2", "settings": {"double_counting": "fixed", "bands": "pbesol", "kelvin": 600, "anion_u": true}, "run_in": "PBEsol+DMFT at 600 K with a fixed double counting", "by_quantity": ["band gap: PBEsol+DMFT at 600 K with a fixed double counting, paramagnetic"], "in_general": "Dynamical mean-field theory solves open d shells' density–density repulsion by quantum Monte Carlo, without magnetic order, spin–orbit coupling or correlations between atoms. It starts from DFT, with a fixed U lowering anions' p levels. U is from linear response (±0.5 eV), and J 70% of the atom's. Gaps are mostly within 1 eV of measurement (Fe₂O₃'s is nearly doubled), γ within about threefold. Some Mott insulators stay metallic. This calculation starts from PBEsol's bands. In our tests its gaps on r²SCAN's and PBEsol's bands differed by up to about 0.8 eV, either way. On r²SCAN's its γ was lower in 9 of 10 metals, typically by 15%, and so further below measurement in 8. On r²SCAN's bands over a third of the high-spin oxides of Mn, Fe and Co didn't settle, and so got no values. On PBEsol's, the fluoride MnF₂'s gap is 2 to 4 eV too narrow. Quantum ESPRESSO gives the bands and U. TRIQS gives the orbitals and lattice sums, and w2dynamics the Monte Carlo, which TRIQS repeats. Our own scripts run the loop, fit the self-energy, and derive gaps, masses and γ.", "caveats": ["Hund's coupling, the double counting and the use of a U on anions were chosen here to suit measured gaps, masses and heat capacities, perhaps including this crystal's."]}, "notes": ["DFT+DMFT of the paramagnet at 600 K, by w2dynamics and TRIQS on Quantum ESPRESSO's PBEsol bands without spin. The p levels are lowered by a fixed U, from linear response in other compounds: 2 eV on Te. The d shells have U from linear response and J at 70% of the free atom's: 6.7 and 0.82 eV for Fe. The double counting is fixed at the bands' own d counts, which holds the shells near those, in place of the density's feedback."], "caution": "Some of these results are doubtful; see the notes after them.", "structure": {"cell": {"a": 5.246, "b": 6.246, "c": 3.88}, "sites": [["Fe", "2a", 0, 0, 0], ["Te", "4g", 0.2241, 0.363, 0]], "relaxed_in": "r²SCAN", "starting_structure": "a calculated one from the Materials Project"}, "values": {"paramagnet's_state_by_DMFT_(insulator_semimetal_bad_metal_damped_metal_or_Fermi_liquid)": "semimetal", "paramagnet's_gap_by_DMFT_in_eV": 0, "magnetic_ions'_share_of_the_states_at_the_poorer_edge_of_the_gap_by_DMFT_taken_as_0_if_there_is_no_gap_or_a_wide_band_sets_it_in_%": 0, "mass_enhancement_by_DMFT": null, "electronic_heat_capacity_coefficient_γ_by_DMFT_per_formula_unit_in_mJ/(mol_K²)": null, "paramagnet's_largest_lasting_local_moment_along_one_axis_by_DMFT_in_μB": 0.1, "largest_instantaneous_local_moment_along_one_axis_by_DMFT_in_μB": 1.58}, "notes_on_the_results": {"notes": ["The paramagnet has no gap. Within a few kT of the Fermi level it has 0.25 states per eV per atom, where the bands have a gap of 0.2 eV. That is a semimetal, or a gap too narrow to survive at 600 K, so no mass is given. A gap under 0.2 eV counts as none here.", "Fe's d shell holds 7.19 electrons with its share of the bonds (7.18 in the bands), and that number fluctuates by ±0.78. Electrons in each orbital: t₂g 1.68; t₂g 1.63; t₂g 1.83; eg 1.09; eg 0.96.", "Fe's moment is 1.58 μB at any instant, as a root mean square along one axis, and 0.08 μB of that lasts rather than being screened. Independent electrons with these occupations would have 1.31 μB at any instant. Its d states peak at about −0.6 eV from the Fermi level. Peaks that lie over 1 eV away are rough, and may merge. A broad band may give none, though it holds many states. A lasting moment is the square root of the spin's correlation over an imaginary time of ħ/2kT. In a Fermi liquid it shrinks on cooling, and under about 0.15 μB it can't be told from zero."], "on_the_method": {"caveats": ["The paramagnet has no gap. Within a few kT of the Fermi level it has 0.25 states per eV per atom, where the bands have a gap of 0.2 eV. That is a semimetal, or a gap too narrow to survive at 600 K, so no mass is given."]}}, "run_times": {"this_calculation": ["Quantum ESPRESSO, DFPT@PBEsol linear-response Hubbard U with its ground state (6 atoms, 1 perturbed atom, coarse k- and q-meshes): 3.2 min on 16 vCPUs (AMD EPYC)."]}}